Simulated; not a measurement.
{"formula": "TaRu7", "space_group": "P-6m2", "property": "lattice thermal conductivity", "of": {"temperature_K": 300}, "method": {"name": "the phonons' Boltzmann equation with three-phonon, four-phonon and isotope scattering but none by electrons, and wave-like tunnelling between branches, on forces from r²SCAN", "program": "The DFT code, phono3py 4.13 and FourPhonon 1.3, with our own scripts for the force constants", "known_error": "In our test on six metals, against the lattice's part in published calculations that have the electrons' scattering, three came within 15% and three were about 2 to 4 times too high, and four carbides and nitrides that we checked for their high values were 4 to 9 times too high."}, "notes": ["The conductivity is the ordered model's. Scattering by disorder is left out, so the disordered alloy's may be several times lower, above all where it mixes unlike masses.", "The conductivity is a mean over directions, for the perfect lattice as it is at 0 K, whether or not that survives to this temperature.", "The force constants were fitted to the forces in 108 randomly displaced supercells, without the long-range forces of Born charges, which need a gap.", "In r²SCAN the crystal has no gap, or one of under 0.1 eV. Heat that electrons carry, which is most of a good metal's, is left out, and so is their scattering of phonons. In our test, InAs, InSb and black phosphorus, whose calculated gaps are under 0.1 eV, came within 13% of their measured conductivities. Cu, TiC and θ-TaN came within 15% of the lattice's part in published calculations that have that scattering, but W was 4 times as high. Al was about 2 to 3.5 times as high as published even without it. TiN, HfN, TaC and NbC, which were checked for their high values, were 4 to 9 times as high as published lattice parts.", "The strongest bonds set the cubic forces' share, which says little of a loosely held atom.", "The carriers' medians are weighted by the heat that each mode carries, and that of the free path needn't be the product of the other two. These medians follow whichever modes still carry the heat, so more scattering can raise them.", "Branches are counted from the lowest at each wavevector.", "The phonons' mesh has 1,573 wavevectors, and a listed mode's share of the heat is that of all its equivalent wavevectors together. The modes nearest Γ also stand for the longer waves that the mesh misses, so their shares, and those of the lowest frequencies, depend on the mesh.", "Tunnelling between branches is in the conductivity, and is left out of the shares of the heat and of the medians. Tunnelling isn't calculated again for any figure in grains, with one isotope or without four-phonon scattering.", "The grains' walls are taken to scatter every phonon.", "The heat capacity and the diffusivity too are the vibrations' alone.", "The supercells' electrons are smeared by 0.2 eV, which weakens any anomaly that comes from the Fermi surface.", "Wavevectors q are in the reciprocal axes of the conventional cell.", "The values leave out spin–orbit coupling."], "structure": {"cell": {"a": 5.467, "c": 4.331}, "sites": [["Ta", "1a", 0, 0, 0], ["Ru", "1d", "1/3", "2/3", 0.5], ["Ru", "3j", 0.4965, 0.5035, 0], ["Ru", "3k", 0.8284, 0.1716, 0.5]], "relaxed_in": "r²SCAN", "starting_structure": "an ordered model of a disordered alloy, made by putting other elements into a structure from the Materials Project or the Crystallography Open Database and relaxing it with the learned potential PET-OMat"}, "values": {"conductivity_W_per_m_K": 13, "conductivity_by_axis_W_per_m_K": {"a": 12, "b": 12, "c": 14}, "isotopically_pure_conductivity_W_per_m_K": 15, "conductivity_in_100_nm_grains_W_per_m_K": 9.2, "lattice_thermal_diffusivity_mm2_per_s": 4.6, "isochoric_heat_capacity_MJ_per_m3_K": 2.78, "heat_carriers": {"median_free_path_nm": 24, "median_speed_km_per_s": 2.4, "median_lifetime_ps": 12, "percent_of_heat_capacity_that_carries_half_the_heat": 3.7}, "frequency_below_which_heat_is_carried_cm-1": {"50%": 118, "90%": 189}, "percent_of_heat_by_frequency_cm-1": {"0 to 25": 4, "25 to 50": 11, "50 to 75": 10, "75 to 100": 17, "100 to 125": 11, "125 to 150": 15, "150 to 175": 16, "175 to 200": 11, "200 to 225": 5, "over 225": 1}, "percent_of_heat_by_branch": {"1": 13, "2": 16, "3": 21, "4": 2, "5": 4, "6": 5, "7 to 24": 38}, "modes_that_carry_the_most_heat": [{"branch": 3, "at": "q = (1/11, 0, 1/13)", "equivalent_wavevectors": 12, "frequency_cm-1": 55, "speed_km_per_s": 6.1, "lifetime_ps": 25, "percent_of_heat": 3.2}, {"branch": 3, "at": "q = (1/11, 0, 0)", "equivalent_wavevectors": 6, "frequency_cm-1": 40, "speed_km_per_s": 6.1, "lifetime_ps": 37, "percent_of_heat": 2.8}, {"branch": 3, "at": "q = (2/11, 1/11, 1/13)", "equivalent_wavevectors": 24, "frequency_cm-1": 105, "speed_km_per_s": 4.8, "lifetime_ps": 15, "percent_of_heat": 1.8}, {"branch": 3, "at": "q = (1/11, 1/11, 1/13)", "equivalent_wavevectors": 12, "frequency_cm-1": 77, "speed_km_per_s": 5.8, "lifetime_ps": 17, "percent_of_heat": 1.6}, {"branch": 3, "at": "q = (0, 0, 1/13)", "equivalent_wavevectors": 2, "frequency_cm-1": 39, "speed_km_per_s": 6.6, "lifetime_ps": 54, "percent_of_heat": 1.6}, {"branch": 3, "at": "q = (1/11, 0, 2/13)", "equivalent_wavevectors": 12, "frequency_cm-1": 84, "speed_km_per_s": 5.7, "lifetime_ps": 17, "percent_of_heat": 1.5}, {"branch": 2, "at": "q = (1/11, 0, 0)", "equivalent_wavevectors": 6, "frequency_cm-1": 22, "speed_km_per_s": 3.5, "lifetime_ps": 58, "percent_of_heat": 1.4}, {"branch": 2, "at": "q = (1/11, 0, 1/13)", "equivalent_wavevectors": 12, "frequency_cm-1": 32, "speed_km_per_s": 3.6, "lifetime_ps": 31, "percent_of_heat": 1.3}], "heat_capacity_weighted_anharmonic_linewidth_percent_of_frequency": 0.33, "cubic_forces_at_classical_thermal_displacements_percent_of_harmonic": 13, "four_phonon_percent_of_heat_carrying_phonons_scattering": 13, "tunnelling_percent_of_conductivity": 1}, "ground_state": {"method": "r²SCAN", "program": "dft", "energy_above_hull_meV_per_atom": 39, "magnetic_order": "none"}, "notes_on_the_results": {"notes": ["The conductivity would be 19% higher without four-phonon scattering, and 4% lower in the relaxation-time approximation.", "Our own correction for the longest sound waves, which phono3py's mesh samples poorly, gives 6% of the conductivity.", "A separate calculation of its harmonic spectrum, by frozen waves, found no imaginary mode at its own wavevectors."]}, "run_times": {"this_property": ["Drawing of randomly displaced supercells: 1 s on 4 vCPUs (AMD EPYC).", "r²SCAN single point, 112 runs: from 13 s (24 atoms, 50 k-points) to 68 s (40 atoms, 80 k-points) on 16 vCPUs, summing to 53 min.", "phono3py and FourPhonon, phonon Boltzmann transport with three-phonon scattering and randomly sampled four-phonon processes, after a fit of force constants to given forces (8 atoms, 1,573 three-phonon q-points): 4.4 min on 16 vCPUs (AMD EPYC).", "Together these used 15 vCPU-hours."]}}